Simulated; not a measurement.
{"formula": "La3Fe2Ge2N3", "space_group": "I4/mmm", "property": "relaxed structure and formation energy", "method": {"name": "r²SCAN", "program": "dft", "known_error": "On magnetic metals in our tests, it missed measured formation enthalpies by 0.08 eV per atom and volumes by 2% on average. Its competing phases and elements may have used any of our builds. Put on one zero, their energies agreed within 0.13 meV per atom in nine of ten, but about one magnetic run in fifty ended in another state."}, "notes": ["A learned potential took the relaxation's first steps, and DFT finished it. No distortion of lower symmetry was looked for, except any that an order of spins or orbitals brings, so the crystal may be unstable against one.", "The hull is built from a list of measured and predicted phases of these elements, in the same method. Most of those were relaxed by a learned potential and then loosely by DFT, which in a few left the potential's cell as it was.", "In our tests the cohesive energies of 22 transition metals missed by 0.4 eV per atom on average, and a compound carries its elements' errors in proportion.", "The states at the Fermi level are averaged over about 0.1 eV.", "A label such as La1 counts that element's sites, in the structure's order.", "Our list of phases has no other structure of this formula, so none was compared.", "r²SCAN can give a metal moments that are too large, or that the real one lacks, and can choose the wrong order."], "caution": "Some of these results are doubtful; see the notes after them.", "structure": {"cell": {"a": 3.799, "c": 23.355}, "sites": [["La", "2a", 0, 0, 0], ["La", "4e", 0, 0, 0.3872], ["Fe", "4d", 0, 0.5, 0.25], ["Ge", "4e", 0, 0, 0.1868], ["N", "2b", 0, 0, 0.5], ["N", "4e", 0, 0, 0.1051]], "relaxed_in": "r²SCAN", "before_relaxation": {"source": "a guess, made by putting other elements into another crystal's structure, and relaxing or resizing it with learned potentials", "space_group": "I4/mmm", "cell": {"a": 3.799, "c": 23.286}, "sites": [["La", "2a", 0, 0, 0], ["La", "4e", 0, 0, 0.3871], ["Fe", "4d", 0, 0.5, 0.25], ["Ge", "4e", 0, 0, 0.1863], ["N", "2b", 0, 0, 0.5], ["N", "4e", 0, 0, 0.1045]]}}, "values": {"formation_energy_eV_per_atom": -0.968, "energy_above_hull_meV_per_atom": 0, "cohesive_energy_eV_per_atom": 5.29, "band_gap_eV": 0.0, "states_at_fermi_level_per_eV_per_atom": 0.28, "unenhanced_sommerfeld_coefficient_mJ_per_K2_per_mol_of_atoms": 0.65, "density_g_per_cm3": 7.05, "volume_Å3_per_atom": 16.85, "magnetic_order": "ferromagnetic", "kind_of_order_is_decided_in_this_method": false, "net_moment_μB_per_formula_unit": 4.41, "dimensions_of_bonding": 3, "is_polar": false, "nearest_neighbours_Å": {"Ge–N": 1.91, "Fe–Ge": 2.4, "La–N": 2.45}, "neighbours": {"La1": "6 N (2 at 2.45 and 4 at 2.69 Å) and 12 La (8 at 3.76 and 4 at 3.80 Å) [LaN₆ octahedron]", "La2": "5 N (1 at 2.64 and 4 at 2.69 Å), 4 Ge at 3.19 Å, 4 Fe at 3.72 Å and 8 La (4 at 3.76 and 4 at 3.80 Å)", "Fe": "4 Ge at 2.40 Å and 4 Fe at 2.69 Å", "Ge": "1 N at 1.91 Å, 4 Fe at 2.40 Å and 4 La at 3.19 Å", "N1": "6 La (2 at 2.64 and 4 at 2.69 Å) [NLa₆ octahedron]", "N2": "1 Ge at 1.91 Å and 5 La (1 at 2.45 and 4 at 2.69 Å) [NGeLa₅ octahedron, angles 86 to 94°]"}, "shortest_distances_of_other_pairs_Å": {"Ge–Ge": 3.8}, "lowest_mixture_of_other_formulas": [{"formula": "LaFeGeN", "space_group": "P4/nmm", "share_of_atoms": 0.8, "formation_energy_eV_per_atom": -0.825, "structure_is_by_analogy": true}, {"formula": "LaN", "space_group": "I4mm", "share_of_atoms": 0.2, "formation_energy_eV_per_atom": -1.531, "structure_is_from": "our own calculations"}], "energy_above_that_mixture_meV_per_atom": -2}, "notes_on_the_results": {"notes": ["Through its 6 N, La1 shares edges with 12 La, and corners with 4 La (La–N–La 180°). Through its 5 N, La2 shares edges with 8 La, and corners with 5 La (La–N–La 172 to 180°). That count leaves out Fe and Ge.", "The formation energy is relative to double hcp La, ferromagnetic bcc Fe, diamond Ge and N₂ molecules.", "The LaN in the mixture lies 12 meV per atom below a measured form, which is in space group Fm-3m (COD 1537959).", "The relaxed crystal is itself among the listed phases, one built by analogy with a form of La₃Fe₂Si₂N₃.", "The magnetic order is undecided, since the lowest states are too close to rank with confidence.", "Its electrons could fill whole bands, but these overlap the next by at least 1.10 eV."]}, "run_times": {"relaxation_and_ground_state": ["The learned potential PET-OMat, first guess at the structure, which DFT may not use (10 atoms): 9 s on 4 vCPUs (AMD EPYC).", "r²SCAN single point, 6 runs (10 atoms): from 8 s (256 k-points, light settings) to 26 s (392 k-points, spin-polarised, light settings) on 4 vCPUs (AMD EPYC), summing to 97 s.", "r²SCAN single point, 10 runs (spin-polarised): from 9 s (20 atoms, 128 k-points, light settings) to 60 s (40 atoms, 160 k-points) on 16 vCPUs (AMD EPYC), summing to 4.0 min.", "r²SCAN relaxation, 2 runs (spin-polarised, 6 steps): 16 s (10 atoms, 256 k-points) and 72 s (40 atoms, 80 k-points) on 16 vCPUs (AMD EPYC).", "r²SCAN single point, 2 runs (20 atoms, 128 k-points, spin-polarised, light settings): 25 to 26 s each on 16 vCPUs (AMD EPYC).", "r²SCAN relaxation (20 atoms, 128 k-points, spin-polarised, 7 steps): 2.5 min on 16 vCPUs (AMD EPYC).", "r²SCAN single point with band energies (10 atoms, 784 k-points, bands at 119 k-points, spin-polarised): 22 s on 16 vCPUs (AMD EPYC).", "Together these used 2.6 vCPU-hours."]}}